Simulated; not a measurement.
{"formula": "C5H9NO2", "space_group": "P2_12_12_1", "property": "relaxed structure and formation energy", "method": {"name": "r²SCAN+rVV10", "program": "dft", "known_error": "On molecular and organic crystals with hydrogen in our tests, none with a Hubbard U, it put 14 formation energies 0.1 eV per atom below their measured enthalpies, and made volumes 5% too small, on average. Its competing phases and elements may have used any of our builds. Put on one zero, their energies agreed within 0.13 meV per atom in nine of ten, but about one magnetic run in fifty ended in another state."}, "notes": ["The hull is built from a list of measured and predicted phases of these elements, in the same method. Most of those were relaxed by a learned potential and then loosely by DFT, which in a few left the potential's cell as it was.", "The formation energy leaves out zero-point energy, which matters with so much hydrogen, and in our tests those of compounds rich in N–H bonds lay 0.06 to 0.19 eV per atom below their measured enthalpies.", "The cohesive energy is relative to free atoms, and not to free molecules.", "An organic compound can lie far above the hull and still keep, since its bonds change only over high barriers.", "The groups are judged by their atoms' distances, and leave out bonds to metals.", "A label such as C1 counts that element's sites, in the structure's order.", "The formation energy is relative to graphite, H₂ molecules, O₂ molecules and N₂ molecules.", "In a crystal of molecules, the gap in r²SCAN+rVV10 was typically 35 to 45% narrower than by G₀W₀ in our tests."], "values": {"formation_energy_eV_per_atom": -0.391, "energy_above_hull_meV_per_atom": 113, "cohesive_energy_eV_per_atom": 4.51, "band_gap_eV": 5.48, "gap_is_direct": false, "least_direct_gap_eV": 5.54, "density_g_per_cm3": 1.47, "volume_Å3_per_atom": 7.65, "magnetic_order": "none", "covalent_groups_of_non_metals_per_formula_unit": {"C5H9NO2": 1}, "dimensions_of_bonding": 0, "is_polar": false, "nearest_neighbours_Å": {"H–N": 1.04, "C–H": 1.09, "C–O": 1.25}, "neighbours": {"C1": "2 O at 1.25 and 1.26 Å (126° apart) and 1 C at 1.53 Å", "C2 and C5": "2 H at 1.09 Å (107 to 108° apart) and 2 C at 1.52 to 1.53 Å (C–C–C 103°)", "C3": "1 H at 1.09 Å, 1 N at 1.50 Å and 2 C at 1.52 and 1.53 Å", "C4": "2 H at 1.09 Å (108° apart), 1 N at 1.51 Å and 1 C at 1.53 Å (N–C–C 105°)", "H1, H2, H3, H5, H7, H8 and H9": "1 C at 1.09 Å", "H4": "1 N at 1.06 Å, facing 1 O at 1.65 Å (N–H···O 165°)", "H6": "1 N at 1.04 Å, facing 1 O at 1.81 Å (N–H···O 145°)", "O1 and O2": "1 C at 1.25 to 1.26 Å", "N": "2 H at 1.04 and 1.06 Å (106° apart) and 2 C at 1.50 and 1.51 Å (C–N–C 108°)"}, "lowest_mixture_of_other_formulas": [{"formula": "NH3·H2O", "space_group": "Pbca", "share_of_atoms": 0.412, "formation_energy_eV_per_atom": -0.675}, {"formula": "C", "share_of_atoms": 0.265}, {"formula": "H2O", "space_group": "R-3", "share_of_atoms": 0.176, "formation_energy_eV_per_atom": -1.067, "structure_is_from": "the Materials Project"}, {"formula": "CH4", "space_group": "I-43m", "share_of_atoms": 0.147, "formation_energy_eV_per_atom": -0.258, "structure_is_from": "the Materials Project"}], "energy_above_that_mixture_meV_per_atom": 113}, "measured": ["Measured at an unlisted temperature: a = 5.200 Å, b = 9.020 Å and c = 11.550 Å (Kayushina and Vainshtein, Kristallografiya 10, 833, 1965; COD 5000014). The relaxed volume is 4.0% smaller. In the measured cell, the relaxed fractional coordinates put every atom but H within 0.14 Å of its measured place, and every H within 0.35 Å. A measured place of H is often rough, above all where it was found with X-rays, which hardly see H and put it too near the atom that it is bonded to.", "Measured: volume 8.85 Å³/atom (293 K, diffraction)."], "structure": {"cell": {"a": 5.252, "b": 8.796, "c": 11.253}, "sites": [["C", "4a", 0.1225, 0.014, 0.2799], ["C", "4a", 0.1449, 0.5582, 0.983], ["C", "4a", 0.1584, 0.5473, 0.1943], ["C", "4a", 0.2055, 0.5849, 0.5146], ["C", "4a", 0.1857, 0.6591, 0.0915], ["H", "4a", -0.0063, 0.0756, 1.0123], ["H", "4a", 0.0564, 0.0313, 0.5294], ["H", "4a", 0.0524, 0.7531, 0.0997], ["H", "4a", 0.0196, 0.5976, 0.6784], ["H", "4a", 0.1213, 0.2948, 0.5931], ["H", "4a", 0.2012, 0.3093, 0.1779], ["H", "4a", 0.2171, 0.3105, 0.9778], ["H", "4a", 0.2437, 0.4116, 0.7731], ["H", "4a", 0.2121, 0.6105, 0.901], ["O", "4a", 0.2072, 0.8867, 0.313], ["O", "4a", 0.2511, 0.8824, 0.7315], ["N", "4a", 0.2105, 0.592, 0.6486]], "relaxed_in": "r²SCAN+rVV10", "before_relaxation": {"source": "a measured one from the Crystallography Open Database", "space_group": "P2_12_12_1", "cell": {"a": 5.2, "b": 9.02, "c": 11.55}, "sites": [["C", "4a", 0.119, 0.018, 0.279], ["C", "4a", 0.163, 0.555, 0.991], ["C", "4a", 0.165, 0.545, 0.195], ["C", "4a", 0.193, 0.587, 0.524], ["C", "4a", 0.2, 0.656, 0.097], ["H", "4a", 0.013, 0.073, 0.995], ["H", "4a", 0.033, 0.01, 0.518], ["H", "4a", 0.041, 0.737, 0.099], ["H", "4a", 0.056, 0.622, 0.684], ["H", "4a", 0.102, 0.302, 0.598], ["H", "4a", 0.145, 0.317, 0.163], ["H", "4a", 0.219, 0.317, 0.98], ["H", "4a", 0.219, 0.419, 0.769], ["H", "4a", 0.247, 0.614, 0.917], ["O", "4a", 0.219, 0.894, 0.307], ["O", "4a", 0.249, 0.886, 0.727], ["N", "4a", 0.227, 0.602, 0.651]]}}, "notes_on_the_results": {"notes": ["DFT reaches this structure both by itself and after a learned potential has taken the relaxation's first steps. No distortion of lower symmetry was looked for, except any that an order of spins or orbitals brings, so the crystal may be unstable against one.", "The strongest bonds, judged by their lengths, form separate C₅H₉O₂N groups, and the shortest contact between those is H–O at 1.65 Å. Between atoms other than H it is O–N at 2.69 Å.", "Another structure of this formula, a measured one (COD 2235040) in space group P2_1/c, made of separate C₅H₉O₂N molecules whose atoms are bonded differently, lies 28 meV per atom above the crystal.", "No moments survive from a start with parallel spins.", "The band gap is indirect, from a point near k = (0.21, 0.01, 0.12) to the zone-boundary point k = (0.5, 0, 0.5). The least direct gap lies at a point near k = (0.27, 0.04, 0.22). Here k is in the reciprocal axes of the conventional cell."]}, "run_times": {"relaxation_and_ground_state": ["The learned potential PET-MAD, first guess at the structure, which DFT may not use (68 atoms): 18 s on 4 vCPUs (Intel Xeon).", "r²SCAN+rVV10 single point, 2 runs (68 atoms, 24 k-points, spin-polarised): 19 to 20 s each on 16 vCPUs (AMD EPYC).", "r²SCAN+rVV10 relaxation, 4 runs (68 atoms): from 13 s (12 k-points, 3 steps) to 36 s (24 k-points, 12 steps) on 16 vCPUs (AMD EPYC), summing to 90 s.", "r²SCAN+rVV10 single point with band energies, 3 runs (68 atoms, 24 k-points): from 16 s (bands at 15 k-points) to 33 s (bands at 60 k-points) on 16 vCPUs (AMD EPYC), summing to 71 s.", "Together these used 55 vCPU-minutes."]}}